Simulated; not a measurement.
{"formula": "Al5As3Se3", "space_group": "Pmm2", "property": "lattice thermal conductivity", "of": {"temperature_K": 300}, "method": {"name": "the phonons' Boltzmann equation with three-phonon, four-phonon and isotope scattering, and wave-like tunnelling between branches, on forces from r²SCAN", "program": "The DFT code, phono3py 4.13 and FourPhonon 1.3, with our own scripts for the force constants", "known_error": "In our test of r²SCAN near 300 K on 44 crystals that are bonded in three dimensions, it lay typically 13% above single crystals' measured values and 50% above polycrystals', and one in ten was off by a factor of 2."}, "notes": ["The conductivity is a mean over directions, for the perfect lattice as it is at 0 K, whether or not that survives to this temperature.", "The force constants were fitted to the forces in 128 randomly displaced supercells, with Born charges found by perturbation theory with r²SCAN.", "The strongest bonds set the cubic forces' share, which says little of a loosely held atom.", "The carriers' medians are weighted by the heat that each mode carries, and that of the free path needn't be the product of the other two. These medians follow whichever modes still carry the heat, so more scattering can raise them.", "The carriers' speed along a direction is only its part that way, and the figures that name no direction are of the mean.", "Branches are counted from the lowest at each wavevector.", "The phonons' mesh has 825 wavevectors, and a listed mode's share of the heat is that of all its equivalent wavevectors together. The modes nearest Γ also stand for the longer waves that the mesh misses, so their shares, and those of the lowest frequencies, depend on the mesh.", "Tunnelling between branches is in the conductivity, and is left out of the shares of the heat and of the medians.", "The grains' walls are taken to scatter every phonon. The values by axis within one grain include tunnelling.", "The crystal is taken as perfectly ordered, and any mixing of its elements on one kind of site, as in a solid solution, would usually lower the conductivity, and greatly if their masses differ widely.", "An element's sites are numbered in the order in which the structure lists them.", "Wavevectors q are in the reciprocal axes of the conventional cell.", "The remaining notes are on the crystal's structure and ground state.", "The gap in r²SCAN is typically 20 to 30% too narrow, by our tests."], "values": {"conductivity_W_per_m_K": 16, "conductivity_by_axis_W_per_m_K": {"a": 24, "b": 9.7, "c": 14}, "isotopically_pure_conductivity_W_per_m_K": 17, "conductivity_in_100_nm_grains_W_per_m_K": 7.9, "conductivity_by_axis_within_one_100_nm_grain_W_per_m_K": {"a": 13, "b": 4.4, "c": 6.3}, "frequency_below_which_heat_is_carried_in_100_nm_grains_cm-1": {"50%": 83, "90%": 144}, "percent_of_heat_by_the_lowest_three_branches_in_100_nm_grains": 37, "lattice_thermal_diffusivity_mm2_per_s": 10, "isochoric_heat_capacity_MJ_per_m3_K": 1.53, "heat_carriers": {"median_free_path_nm": 110, "median_speed_km_per_s": 2.3, "median_lifetime_ps": 46, "percent_of_heat_capacity_that_carries_half_the_heat": 2.0}, "heat_carriers_along_the_best_direction": {"median_speed_km_per_s": 2.0, "median_lifetime_ps": 31, "percent_of_heat_capacity_that_carries_half_the_heat": 2.0}, "heat_carriers_along_the_worst_direction": {"median_speed_km_per_s": 1.6, "median_lifetime_ps": 60, "percent_of_heat_capacity_that_carries_half_the_heat": 0.59}, "frequency_below_which_heat_is_carried_cm-1": {"50%": 58, "90%": 127}, "percent_of_heat_by_frequency_cm-1": {"0 to 40": 34, "40 to 60": 19, "60 to 80": 15, "80 to 100": 9, "100 to 120": 10, "120 to 140": 7, "140 to 160": 2, "over 160": 4}, "percent_of_heat_by_branch": {"1": 22, "2": 21, "3": 15, "4": 7, "5": 5, "6": 4, "7 to 33": 27}, "modes_that_carry_the_most_heat": [{"branch": 3, "at": "q = (1/15, 0, 0)", "equivalent_wavevectors": 2, "frequency_cm-1": 31, "speed_km_per_s": 5.1, "lifetime_ps": 150, "percent_of_heat": 1.9}, {"branch": 1, "at": "q = (1/15, 1/5, 1/11)", "equivalent_wavevectors": 8, "frequency_cm-1": 23, "speed_km_per_s": 2.5, "lifetime_ps": 180, "percent_of_heat": 1.6}, {"branch": 3, "at": "q = (0, 0, 1/11)", "equivalent_wavevectors": 2, "frequency_cm-1": 25, "speed_km_per_s": 4.5, "lifetime_ps": 180, "percent_of_heat": 1.6}, {"branch": 3, "at": "q = (1/15, 1/5, 0)", "equivalent_wavevectors": 4, "frequency_cm-1": 36, "speed_km_per_s": 4.4, "lifetime_ps": 100, "percent_of_heat": 1.5}, {"branch": 3, "at": "q = (0, 1/5, 0)", "equivalent_wavevectors": 2, "frequency_cm-1": 29, "speed_km_per_s": 4.9, "lifetime_ps": 130, "percent_of_heat": 1.4}, {"branch": 2, "at": "q = (1/15, 1/5, 0)", "equivalent_wavevectors": 4, "frequency_cm-1": 28, "speed_km_per_s": 3.3, "lifetime_ps": 160, "percent_of_heat": 1.4}, {"branch": 1, "at": "q = (0, 1/5, 1/11)", "equivalent_wavevectors": 4, "frequency_cm-1": 21, "speed_km_per_s": 2.6, "lifetime_ps": 250, "percent_of_heat": 1.4}, {"branch": 1, "at": "q = (1/15, 1/5, 0)", "equivalent_wavevectors": 4, "frequency_cm-1": 23, "speed_km_per_s": 3.0, "lifetime_ps": 180, "percent_of_heat": 1.2}], "heat_capacity_weighted_anharmonic_linewidth_percent_of_frequency": 0.49, "cubic_forces_at_classical_thermal_displacements_percent_of_harmonic": 16, "four_phonon_percent_of_heat_carrying_phonons_scattering": 13, "tunnelling_percent_of_conductivity": 1}, "structure": {"cell": {"a": 3.951, "b": 11.841, "c": 5.663}, "sites": [["Al", "1a", 0, 0, 0], ["Al", "2g", 0, 0.3418, 0.01], ["Al", "2h", 0.5, 0.1692, 0.5038], ["As", "1c", 0.5, 0, 0.255], ["As", "2g", 0, 0.1722, 0.7573], ["Se", "1b", 0, 0.5, 0.768], ["Se", "2h", 0.5, 0.3404, 0.2706]], "relaxed_in": "r²SCAN", "starting_structure": "a calculated one, made by putting other elements into a structure from the Materials Project or the Crystallography Open Database and relaxing it with the learned potential PET-OMat"}, "ground_state": {"method": "r²SCAN", "program": "dft", "energy_above_hull_meV_per_atom": 6, "magnetic_order": "none"}, "notes_on_the_results": {"notes": ["The conductivity would be 18% higher without four-phonon scattering, and 2% lower in the relaxation-time approximation.", "Our own correction for the longest sound waves, which phono3py's mesh samples poorly, gives 9% of the conductivity.", "By the fitted force constants, the lowest optical mode at Γ is 53 cm⁻¹, moving the atoms mostly along a, with 82% of its kinetic energy on Se (82% on Se1) and 14% on As; and the lowest mode of the waves that double the cell, at q = (0, 1/2, 0), is 22 cm⁻¹, moving the atoms mostly along a, with 50% of its kinetic energy on As (32% on As2 and 18% on As1), 25% on Al (12% on Al3) and 24% on Se (24% on Se2). Under 40 cm⁻¹ the fit can be off by tens of cm⁻¹, and can hide a weak instability. A mode can be low because its atoms are heavy, so these shares needn't show which atom is held most loosely.", "A separate calculation of its harmonic spectrum, by frozen waves, found no imaginary mode at its own wavevectors."]}, "run_times": {"this_property": ["Drawing of randomly displaced supercells: 2 s on 4 vCPUs (AMD EPYC).", "r²SCAN single point, 128 runs: from 8 s (33 atoms, 12 k-points) to 29 s (55 atoms, 16 k-points) on 16 vCPUs, summing to 30 min.", "r²SCAN single point, 4 runs (33 atoms, 10 k-points): 26 to 28 s each on 4 vCPUs (AMD EPYC), summing to 1.8 min.", "r²SCAN DFPT permittivity and Born charges with their ground state (11 atoms, 60 k-points, further k-points of its own for the field's response): 40 s on 16 vCPUs (AMD EPYC).", "phono3py and FourPhonon, phonon Boltzmann transport with three-phonon scattering and randomly sampled four-phonon processes, after a fit of force constants to given forces (11 atoms, 825 three-phonon q-points): 3.1 min on 16 vCPUs (AMD EPYC).", "Together these used 9.2 vCPU-hours."]}}